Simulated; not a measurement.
{"material": "amorphous SiO₂/largely crystalline HfO₂ with an oxide layer of 50% Dy and 50% Ge", "family": "dipole layers between amorphous silica and largely crystalline hafnia", "design": {"dopant": "Ge", "codopant": "Dy", "share": 50}, "added_cations_1e14_per_cm2": {"Dy": 3.63, "Ge": 3.63}, "method": "Learned potentials made this structure. NEP89 quenched the two films, and PET-MAD relaxed them, and then, with every mass set to 25 u, melted the middle of the stack at 5000 K, held it at 3200 K for 4.5 ps, cooled it to 1400 K in 9 ps and then to 100 K, and relaxed it. r²SCAN in our DFT code at 500 eV (PAW, Γ point, dipole correction) then relaxed it for up to 12 steps, towards 0.12 eV/Å. Atoms tagged 0 stayed where the potentials put them, and those tagged 2 moved as one body. The undoped stacks' and crystalline oxides' values were calculated beforehand in our DFT code, with the same PAW files. A threshold shift is the vacuum step of a blank, which is the same stack with a layer of HfO₂, less this stack's. The learned potential is poor for open 4f shells, so it melted Y in place of Dy, and only the DFT relaxation tells the two apart. There Dy is trivalent, with its 4f electrons held in the core, so their levels are left out of the gap.", "check_against_measurements": "This method missed its check: for six elements, differences between mean shifts were 0.32 V off, where 0.25 was allowed and predicting no change gives 0.44. That supports a large change's direction, and not its size. The other quantities are unchecked. Measured with Dy alone, in other stacks: about −0.25 V from a 1 nm cap, of which an unknown share reached the interface (Van Elshocht et al., Journal of Vacuum Science and Technology B 27, 209, 2009). No measured shift was compared for Ge.", "limits": "There is no silicon channel, gate metal or fixed charge, and the layer was put at the interface by hand. The potentials have no explicit long-range electrostatics. PET-MAD's energies favour large dipoles more than r²SCAN's do, so it probably exaggerates differences between layers. The slab's free faces can set its gap. The melt's height is fixed by an assumed volume for each oxide, which the added thickness mostly repeats.", "note": "This is one small glass. Its step scatters from glass to glass by 0.6 to 1.2 V, depending on the layer, so only the mean of many is a prediction. A state's shares are as our DFT code divides it among the atoms, and another division would give other shares.", "caution": "Some of these results are doubtful; see the notes after them.", "zero_of_the_shifts": "The blank only adds HfO₂ to HfO₂, which should shift nothing, yet its vacuum step lies 0.26 ± 0.05 V from that of the stack with no layer, for an unknown cause. So the zero of these shifts is unsure by about that much, and those from the blank were mostly more negative than the measured ones. This layer's mean shift is negative from the blank and positive from the stack with no layer, so the calculation doesn't show which way it moves a threshold.", "threshold_shift_of_all_cells_V": {"mean": -0.188, "standard_error": 0.068, "cells": 127, "mean_from_the_stack_with_no_layer": 0.074}, "r2SCAN": {"vacuum_step_hafnia_less_silica_eV": -1.471, "slab_gap_eV": 4.187, "highest_filled_state_shares": {"O": 0.96, "Si": 0.01, "Hf": 0.02, "Dy": 0.01, "Ge": 0.01}, "lowest_empty_state_shares": {"O": 0.36, "Si": 0.0, "Hf": 0.49, "Dy": 0.14, "Ge": 0.0}, "threshold_shift_V": 0.181, "largest_force_left_eV_per_angstrom": 0.09, "dopants": {"Dy": {"effective_coordination_number": 4.98, "oxygen_bond_angstrom": 2.252, "share_of_its_oxygens_on_Si": 0.47, "share_of_its_oxygens_on_Hf": 0.41}, "Ge": {"effective_coordination_number": 3.93, "oxygen_bond_angstrom": 1.754, "share_of_its_oxygens_on_Si": 0.31, "share_of_its_oxygens_on_Hf": 0.56}}, "Si_O_Si_bridges": 41, "oxygens_on_one_Si": 14, "O_O_bonds": 0}, "structure_from_the_learned_potentials": {"cell_angstrom": [10.5, 10.5, 29.0], "elements": "O O O Si O Si Si Si Si O O O Si O O Si O O Si O Si O O Si O Si O Si O Si O O O O O Si O O Si O Si O O O O O O Si O O O O O O O Si O Si Si Si Si O Si O O O O O Si O O O O Hf O Hf Hf O O O O O O O O O Hf Hf O O O Hf O Hf O O O O Hf O Hf O O O Hf O Hf Hf O O O O Hf Hf Hf O Hf Hf O Hf O O O Hf Hf Hf O O O Hf O Hf O O O O O O O O Hf O O O O O O O O O Dy O O Ge O O Dy Dy Dy Ge O Ge O Ge O O", "tags": "1010011110010111110000110000100011111101010100100001000111101011010101002212212212222111212111222221221121112122122111121111221212211121211112221111111111111111111111", "positions_angstrom": [[0.543, 9.975, 11.428], [8.64, 5.703, 7.492], [2.382, 9.927, 9.183], [5.654, 4.928, 6.682], [6.681, 10.021, 8.791], [6.066, 1.024, 9.115], [7.87, 5.065, 11.358], [1.83, 3.505, 11.834], [1.782, 4.914, 9.204], [6.353, 4.644, 8.128], [8.553, 8.902, 7.373], [9.297, 1.532, 11.4], [1.719, 0.686, 8.472], [7.258, 1.938, 9.764], [6.53, 5.996, 11.047], [6.906, 9.724, 12.577], [8.674, 6.871, 15.556], [6.937, 0.856, 12.156], [2.967, 1.622, 5.903], [2.766, 3.223, 5.592], [8.082, 9.222, 8.871], [2.188, 3.916, 7.961], [7.726, 7.803, 9.56], [10.21, 0.531, 10.463], [8.873, 7.211, 5.344], [7.969, 4.474, 8.338], [9.904, 9.843, 5.332], [2.728, 4.519, 6.546], [7.525, 3.505, 11.937], [0.227, 0.651, 5.873], [0.451, 7.987, 6.714], [4.494, 1.259, 5.41], [4.26, 1.606, 13.325], [9.206, 10.128, 9.597], [8.434, 4.619, 9.864], [3.429, 7.222, 9.354], [0.86, 1.402, 9.7], [3.614, 6.351, 14.395], [8.563, 2.838, 5.95], [2.666, 7.864, 10.681], [8.208, 5.837, 5.921], [4.907, 1.12, 10.301], [2.876, 1.287, 7.498], [3.192, 10.476, 11.857], [8.455, 3.114, 7.564], [5.592, 3.574, 5.816], [8.803, 5.894, 12.336], [9.53, 8.482, 6.16], [0.432, 0.506, 7.489], [6.58, 5.996, 5.873], [1.726, 0.815, 5.211], [3.172, 5.643, 9.624], [4.114, 5.325, 6.807], [0.811, 6.047, 8.5], [7.326, 1.817, 5.535], [6.359, 7.483, 10.407], [2.205, 4.616, 13.07], [2.069, 6.077, 13.923], [1.564, 6.621, 16.781], [1.43, 6.865, 7.248], [3.989, 1.4, 11.69], [1.761, 5.754, 6.097], [7.69, 2.018, 11.315], [1.166, 4.224, 10.533], [8.563, 4.352, 5.265], [3.203, 2.779, 11.283], [5.712, 1.647, 7.649], [5.017, 7.522, 9.458], [5.797, 2.002, 6.078], [6.284, 8.731, 11.435], [2.737, 7.598, 7.878], [9.898, 2.016, 5.569], [8.235, 2.986, 21.975], [9.709, 9.985, 23.36], [6.621, 2.804, 17.825], [9.71, 2.985, 23.36], [1.871, 8.235, 22.257], [1.34, 2.927, 18.004], [0.504, 4.733, 23.728], [2.984, 6.485, 21.972], [7.508, 10.106, 17.797], [5.705, 6.487, 21.778], [8.563, 1.236, 23.788], [3.312, 4.735, 23.786], [8.233, 6.488, 21.976], [4.96, 9.268, 16.426], [3.962, 9.384, 19.895], [2.868, 1.356, 17.974], [0.504, 8.236, 23.731], [3.106, 6.413, 17.293], [5.704, 9.985, 21.779], [4.628, 5.61, 15.933], [1.768, 4.525, 20.138], [6.256, 6.493, 19.352], [0.458, 2.984, 21.772], [5.752, 1.235, 23.735], [2.986, 2.985, 21.972], [8.564, 8.237, 23.789], [4.458, 2.984, 23.362], [1.764, 1.207, 20.111], [7.122, 1.236, 22.264], [3.311, 1.236, 23.785], [5.845, 4.307, 15.076], [3.383, 1.34, 16.112], [7.123, 4.736, 22.262], [10.322, 9.673, 14.752], [10.077, 6.36, 19.601], [8.142, 10.07, 19.637], [0.455, 9.984, 21.773], [8.541, 1.894, 15.132], [0.456, 6.486, 21.773], [8.565, 4.738, 23.788], [0.828, 9.95, 19.382], [7.12, 8.236, 22.265], [1.874, 4.733, 22.257], [7.066, 1.259, 20.19], [6.937, 2.892, 15.882], [0.312, 2.908, 19.79], [6.932, 4.706, 20.173], [4.455, 9.985, 23.363], [9.786, 8.672, 19.502], [4.731, 7.801, 19.309], [0.775, 0.247, 17.268], [2.925, 4.585, 18.479], [1.872, 1.236, 22.256], [9.709, 6.486, 23.36], [7.16, 8.322, 20.165], [5.753, 4.734, 23.732], [2.694, 9.902, 18.435], [4.456, 6.484, 23.362], [5.708, 2.984, 21.778], [4.415, 10.419, 14.826], [0.754, 1.994, 15.205], [5.934, 1.091, 15.901], [3.311, 8.235, 23.784], [9.764, 1.073, 19.301], [0.504, 1.236, 23.728], [4.742, 5.046, 19.106], [8.37, 6.483, 18.508], [4.896, 0.415, 18.703], [5.838, 3.071, 19.568], [2.983, 9.985, 21.973], [8.232, 9.986, 21.976], [5.752, 8.235, 23.738], [9.632, 4.461, 19.737], [1.067, 2.392, 12.686], [8.434, 9.377, 12.927], [3.862, 2.776, 18.982], [5.812, 9.614, 13.73], [3.45, 4.079, 16.435], [9.967, 1.023, 13.66], [2.034, 8.471, 20.22], [1.315, 5.751, 15.408], [8.066, 5.902, 16.809], [0.771, 5.96, 18.058], [6.286, 6.182, 17.174], [9.504, 7.539, 13.669], [2.63, 2.81, 14.67], [9.961, 2.153, 16.781], [2.178, 9.501, 10.874], [1.132, 7.146, 13.242], [5.89, 10.446, 17.277], [2.574, 9.657, 14.851], [1.158, 9.652, 15.848], [8.505, 4.195, 16.587], [1.056, 8.132, 16.726]]}, "structure_after_r2SCAN": {"cell_angstrom": [10.5, 10.5, 29.0], "elements": "O O O Si O Si Si Si Si O O O Si O O Si O O Si O Si O O Si O Si O Si O Si O O O O O Si O O Si O Si O O O O O O Si O O O O O O O Si O Si Si Si Si O Si O O O O O Si O O O O Hf O Hf Hf O O O O O O O O O Hf Hf O O O Hf O Hf O O O O Hf O Hf O O O Hf O Hf Hf O O O O Hf Hf Hf O Hf Hf O Hf O O O Hf Hf Hf O O O Hf O Hf O O O O O O O O Hf O O O O O O O O O Dy O O Ge O O Dy Dy Dy Ge O Ge O Ge O O", "tags": "1010011110010111110000110000100011111101010100100001000111101011010101002212212212222111212111222221221121112122122111121111221212211121211112221111111111111111111111", "positions_angstrom": [[0.572, 9.971, 11.41], [8.64, 5.703, 7.492], [2.379, 9.922, 9.173], [5.654, 4.928, 6.682], [6.681, 10.021, 8.791], [6.095, 1.019, 9.097], [7.885, 5.016, 11.338], [1.894, 3.39, 11.749], [1.778, 4.906, 9.197], [6.353, 4.644, 8.128], [8.553, 8.902, 7.373], [9.342, 1.528, 11.369], [1.719, 0.686, 8.472], [7.28, 1.929, 9.756], [6.562, 5.971, 11.037], [7.067, 9.653, 12.488], [8.951, 6.669, 15.394], [7.024, 0.79, 12.125], [2.967, 1.622, 5.903], [2.766, 3.223, 5.592], [8.082, 9.222, 8.871], [2.188, 3.916, 7.961], [7.744, 7.77, 9.507], [10.227, 0.521, 10.434], [8.873, 7.211, 5.344], [7.969, 4.474, 8.338], [9.904, 9.843, 5.332], [2.728, 4.519, 6.546], [7.53, 3.47, 11.923], [0.227, 0.651, 5.873], [0.451, 7.987, 6.714], [4.494, 1.259, 5.41], [4.37, 1.5, 13.242], [9.222, 10.1, 9.6], [8.451, 4.582, 9.853], [3.443, 7.191, 9.334], [0.87, 1.406, 9.689], [3.837, 6.182, 14.202], [8.563, 2.838, 5.95], [2.666, 7.828, 10.651], [8.208, 5.837, 5.921], [4.952, 1.031, 10.27], [2.876, 1.287, 7.498], [3.243, 10.392, 11.836], [8.455, 3.114, 7.564], [5.592, 3.574, 5.816], [8.87, 5.816, 12.276], [9.53, 8.482, 6.16], [0.432, 0.506, 7.489], [6.58, 5.996, 5.873], [1.726, 0.815, 5.211], [3.176, 5.619, 9.613], [4.114, 5.325, 6.807], [0.811, 6.047, 8.5], [7.326, 1.817, 5.535], [6.39, 7.445, 10.365], [2.361, 4.458, 12.954], [2.276, 5.91, 13.789], [1.871, 6.341, 16.656], [1.43, 6.865, 7.248], [4.045, 1.311, 11.63], [1.761, 5.754, 6.097], [7.734, 1.989, 11.303], [1.186, 4.166, 10.506], [8.563, 4.352, 5.265], [3.247, 2.66, 11.176], [5.712, 1.647, 7.649], [5.032, 7.483, 9.444], [5.797, 2.002, 6.078], [6.351, 8.72, 11.354], [2.737, 7.598, 7.878], [9.898, 2.016, 5.569], [8.61, 2.551, 21.727], [10.084, 9.55, 23.112], [7.07, 2.431, 17.634], [10.085, 2.55, 23.112], [2.246, 7.8, 22.008], [1.646, 2.563, 17.766], [0.88, 4.298, 23.479], [3.359, 6.05, 21.724], [7.805, 9.754, 17.544], [6.08, 6.052, 21.53], [8.938, 0.801, 23.54], [3.687, 4.3, 23.538], [8.608, 6.053, 21.728], [5.174, 9.013, 16.229], [4.287, 9.003, 19.638], [3.149, 0.994, 17.8], [0.879, 7.8, 23.482], [3.426, 6.141, 17.123], [6.079, 9.55, 21.531], [4.903, 5.4, 15.691], [2.134, 4.085, 19.916], [6.598, 6.095, 19.137], [0.833, 2.549, 21.524], [6.128, 0.8, 23.487], [3.362, 2.55, 21.723], [8.939, 7.802, 23.54], [4.833, 2.549, 23.114], [2.136, 0.794, 19.853], [7.497, 0.801, 22.016], [3.686, 0.801, 23.537], [6.105, 4.077, 14.87], [3.548, 1.093, 15.912], [7.498, 4.301, 22.014], [10.518, 9.387, 14.623], [10.37, 5.974, 19.409], [8.475, 9.657, 19.38], [0.83, 9.549, 21.525], [8.737, 1.567, 14.974], [0.831, 6.05, 21.525], [8.94, 4.303, 23.539], [1.162, 9.516, 19.127], [7.495, 7.801, 22.017], [2.249, 4.298, 22.008], [7.42, 0.831, 19.95], [7.181, 2.635, 15.668], [0.656, 2.513, 19.557], [7.286, 4.284, 19.934], [4.83, 9.55, 23.115], [10.132, 8.237, 19.28], [5.113, 7.449, 19.084], [1.033, -0.093, 17.097], [3.272, 4.249, 18.252], [2.247, 0.8, 22.008], [10.084, 6.05, 23.111], [7.54, 7.898, 19.928], [6.128, 4.299, 23.484], [3.022, 9.507, 18.169], [4.831, 6.049, 23.114], [6.083, 2.549, 21.53], [4.561, 10.206, 14.688], [0.928, 1.647, 15.079], [6.12, 0.869, 15.759], [3.686, 7.8, 23.536], [10.106, 0.649, 19.117], [0.879, 0.801, 23.479], [5.085, 4.678, 18.897], [8.691, 6.079, 18.287], [5.215, 0.079, 18.516], [6.186, 2.665, 19.33], [3.358, 9.55, 21.724], [8.608, 9.551, 21.728], [6.127, 7.8, 23.489], [9.98, 4.055, 19.519], [1.148, 2.274, 12.606], [8.61, 9.306, 12.766], [4.218, 2.436, 18.676], [6.046, 9.454, 13.682], [3.744, 3.844, 16.202], [10.154, 0.75, 13.515], [2.394, 8.053, 19.972], [1.591, 5.506, 15.277], [8.348, 5.609, 16.569], [1.118, 5.615, 17.913], [6.577, 5.884, 16.953], [9.68, 7.42, 13.528], [2.744, 2.626, 14.563], [10.139, 1.76, 16.657], [2.199, 9.462, 10.85], [1.302, 6.975, 13.151], [6.185, 10.144, 17.056], [2.78, 9.331, 14.687], [1.374, 9.325, 15.687], [8.769, 3.92, 16.29], [1.317, 7.838, 16.637]]}, "notes_on_the_results": {"known_limit": "Where our DFT code holds a lanthanide's 4f shell in the core, it uses pslibrary's PAW files with an added f projector. That projector was set by agreement with VASP, so a repeat in VASP isn't wholly independent. "}, "run_times": ["melt and quench of 2 cells with the learned potential PET-MAD, 64 runs (166 atoms): 1,964 to 5,375 s each on 4 vCPUs (AMD EPYC, Intel Xeon).", "r²SCAN relaxation in our DFT code, 128 runs (166 atoms): 105 to 1,311 s each on 16 vCPUs (AMD EPYC, Intel Xeon).", "HSE06 single point in our DFT code, 4 runs (166 atoms): 472 to 553 s each on 16 vCPUs (AMD EPYC)."]}